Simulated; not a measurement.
{"formula": "La3Ni3Si7", "space_group": "Amm2", "property": "Bader charges", "method": {"name": "r²SCAN, with Bader's analysis of the density", "program": "our DFT code", "known_error": "In our tests on over 100 crystals, our DFT code's and VASP's mean charges of an element differed by 0.01 e in the median, and by about 0.3 e at most, in perchlorates, where our DFT code's match a calculation with all the electrons."}, "notes": ["Sites are numbered by element in the order of the structure's list, and are given only where an element's atoms differ by 0.05 e or more.", "A Bader charge is not an oxidation state: in a salt it's usually smaller, and in an alloy it also counts how the atoms share the space.", "Our own script averages the atoms' charges, and gives any maximum of the density on a bond between two like atoms of a non-metal or metalloid to those atoms.", "Electrons between the atoms, as in an electride, count as an atom's unless the density has a maximum there."], "values": {"mean_charges_e": {"La": 1.47, "Ni": -0.74, "Si": -0.31}, "charges_of_unlike_sites_e": {"Ni1": -0.78, "Ni2": -0.72, "Ni3": -0.72, "Si1": -0.44, "Si2": -0.02, "Si3": -0.11, "Si4": -0.03, "Si5": -0.08, "Si6": -0.73, "Si7": -0.79}, "mean_basin_volumes_Å3": {"La": 20.4, "Ni": 14.8, "Si": 17.5}}, "structure": {"cell": {"a": 4.221, "b": 4.129, "c": 26.175}, "sites": [["La", "2a", 0, 0, 0], ["La", "2a", 0, 0, 0.3672], ["La", "2b", 0.5, 0, 0.682], ["Ni", "2a", 0, 0, 0.1321], ["Ni", "2b", 0.5, 0, 0.548], ["Ni", "2b", 0.5, 0, 0.8135], ["Si", "2a", 0, 0, 0.2192], ["Si", "2a", 0, 0, 0.5899], ["Si", "2a", 0, 0, 0.7753], ["Si", "2b", 0.5, 0, 0.0902], ["Si", "2b", 0.5, 0, 0.2748], ["Si", "2b", 0.5, 0, 0.4581], ["Si", "2b", 0.5, 0, 0.9059]], "relaxed_in": "r²SCAN", "starting_structure": "a calculated one from the Materials Project"}, "ground_state": {"method": "r²SCAN", "program": "our DFT code", "energy_above_hull_meV_per_atom": 0, "magnetic_order": "none"}, "run_times": {"this_property": ["Our DFT code, r²SCAN single point with Bader charges (13 atoms, 480 k-points): 27 s on 16 vCPUs (AMD EPYC)."]}}